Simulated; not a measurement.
{"formula": "C4H16Br3CeO4", "space_group": "P-1", "property": "refractive index and optical absorption", "method": {"name": "r²SCAN+rVV10 by independent particles, moved to HSE06's gap, without excitons, local fields, phonons or spin–orbit coupling", "program": "dft", "known_error": "We have no test on magnets, and in our tests on 54 other crystals with direct gaps over 1.2 eV, it missed the refractive index measured below the gap by 3% on average."}, "notes": ["Spin–orbit coupling, which is left out, splits a partly filled f shell, and may change the gap and this spectrum markedly.", "The onsets share the error of HSE06's gap. We have no test on such magnets, and in our tests on 44 magnetic insulators of 3d metals HSE06 missed the measured gap by 0.7 eV on average.", "Coordinates of k are in the reciprocal axes of the conventional cell.", "The remaining notes are on the crystal's structure and ground state.", "r²SCAN leaves the 4f electron of trivalent Ce at the Fermi level, which can make an insulator a metal. A partly filled 4f shell has several states in r²SCAN, and a calculation can end in one that is up to 0.1 eV per atom above the lowest.", "r²SCAN+rVV10 can choose the wrong magnetic order, or give one to a crystal that really has none."], "caution": "Some of these results are doubtful; see the notes after them.", "structure": {"cell": {"a": 8.306, "b": 8.719, "c": 10.424, "alpha": 112.4, "beta": 91.58, "gamma": 106.38}, "sites": [["Ce", "2i", 0.1647, 0.2759, 0.1803], ["H", "2i", 0.0083, 0.4118, 0.8763], ["H", "2i", 0.0191, -0.0249, 0.3576], ["H", "2i", 0.0141, 0.8303, 0.5221], ["H", "2i", 0.0817, 0.5391, 0.6646], ["H", "2i", 0.1292, 0.3468, 0.7394], ["H", "2i", 0.1587, 0.9811, 0.8072], ["H", "2i", 0.2164, 0.5509, 0.8863], ["H", "2i", 0.1912, 0.023, 0.6139], ["H", "2i", 0.2416, 0.733, 0.3689], ["H", "2i", 0.3466, 0.8388, 0.2633], ["H", "2i", 0.4017, 0.8811, 0.7153], ["H", "2i", 0.3545, 0.7687, 0.8279], ["H", "2i", 0.4068, 0.5878, 0.1386], ["H", "2i", 0.4695, 0.0369, 0.1188], ["H", "2i", 0.4942, 0.3469, 0.358], ["H", "2i", 0.4661, 0.7891, 0.3798], ["C", "2i", 0.0656, 0.9449, 0.6202], ["C", "2i", 0.1, 0.458, 0.816], ["C", "2i", 0.3468, 0.7462, 0.31], ["C", "2i", 0.456, 0.8457, 0.7923], ["O", "2i", 0.024, 0.5388, 0.7453], ["O", "2i", 0.0783, 0.8834, 0.7282], ["O", "2i", 0.3227, 0.5761, 0.2008], ["O", "2i", 0.4315, 0.2511, 0.2699], ["Br", "2i", 0.1268, 0.8829, 0.0548], ["Br", "2i", 0.2488, 0.4695, 0.4955], ["Br", "2i", 0.3588, 0.2502, 0.9382]], "relaxed_in": "r²SCAN+rVV10", "starting_structure": "a measured one from the Crystallography Open Database"}, "values": {"refractive_index_at_long_wavelengths": 1.54, "electronic_permittivity": 2.39, "refractive_index_at_589_nm": 1.56, "refractive_index_at_589_nm_by_polarisation": {"at 23° from b": 1.53, "at 34° from a": 1.56, "at 41° from c": 1.58}, "birefringence_at_long_wavelengths": 0.051, "birefringence_at_589_nm": 0.053, "abbe_number": 72, "onset_of_direct_absorption_at_1_per_μm_eV": 6.7, "onset_above_band_gap_eV": 2.03, "onset_of_direct_absorption_at_10_per_μm_eV": 7.68, "direct_absorption_at_589_nm_per_μm": 0, "efficiency_of_an_ideal_solar_cell_0.5_μm_thick_by_direct_absorption_percent": 0.0}, "ground_state": {"method": "r²SCAN+rVV10", "program": "dft", "energy_above_hull_meV_per_atom": 118, "magnetic_order": "ferromagnetic", "kind_of_order_is_decided_in_this_method": false}, "notes_on_the_results": {"notes": ["Every transition is moved up by 3.64 eV, which makes the least direct gap 4.67 eV, as in HSE06. That is also its band gap.", "The transition across r²SCAN+rVV10's least direct gap, at the zone-boundary point k = (0, 0.5, −0.5), is forbidden or nearly so: its Kane energy 2|p|²/m is under 0.01 eV. No transition at that point up to 3.0 eV higher has a mean Kane energy of 1 eV.", "Direct absorption that is under 1 per μm, but can still matter in a thick piece, begins at the least direct gap of 4.67 eV.", "Some polarisation reaches 1 per μm at 4.67 eV, but from 4.72 to 6.68 eV none does, and only at 6.81 eV do they all. The first polarisation lies at 50° from b and the last at 37° from a, 78° apart. In between, the strongest absorption falls back to 0.00 per μm, at 4.95 eV.", "Up to 12 eV, the mean ε₂, smoothed by 0.1 eV, has peaks of 0.23 at 6.9 eV, 0.45 at 8.2 eV and 3.3 at 10.9 eV.", "The shift exceeds the gap that it corrects, so the strength of the absorption near the edge is uncertain. Where that absorption is strong, the index is uncertain too, even at long wavelengths. In a magnet one shift for all transitions is crude, and those within an ion's own shell, which colour many such crystals, are missing. r²SCAN+rVV10 misplaces the f levels of Ce, so the transitions from or to them are unreliable.", "A weaker band lies below the main absorption, and the onset at 1 per μm may be either's.", "The remaining notes are on the crystal's structure and ground state.", "The magnetic order is undecided, since the lowest states are too close to rank with confidence.", "Beside the open 4f shell of trivalent Ce, the gap in r²SCAN+rVV10 usually opens at the 4f levels, and one of this size was typically a third of HSE06's in our tests."]}, "run_times": {"this_property": ["HSE06 single point with band energies (56 atoms, 12 k-points, bands at 8 k-points, spin-polarised): 26 min on 32 vCPUs (Intel Xeon).", "r²SCAN+rVV10 single point with independent-particle optics, with its SCF unconverged, 4 runs (56 atoms, 72 k-points, spin-polarised): from 12 min (1 k-point for the optics, 93 empty bands) to 31 min (174 empty bands) on 16 vCPUs (Intel Xeon), summing to 76 min.", "r²SCAN+rVV10 single point with independent-particle optics, 2 runs (56 atoms, 72 k-points, spin-polarised): 6.4 min (1 k-point for the optics, 93 empty bands) and 78 min (174 empty bands, k·p interpolation between the k-points) on 32 vCPUs (Intel Xeon).", "Together these used 79 vCPU-hours."]}}